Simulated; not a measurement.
{"formula": "CaMg2Au", "space_group": "Cmcm", "property": "Bader charges", "method": {"name": "r²SCAN, with Bader's analysis of the density", "program": "our DFT code", "known_error": "In our tests on over 100 crystals, our DFT code's and VASP's mean charges of an element differed by 0.01 e in the median, and by about 0.3 e at most, in perchlorates, where our DFT code's match a calculation with all the electrons."}, "notes": ["A Bader charge is not an oxidation state: in a salt it's usually smaller, and in an alloy it also counts how the atoms share the space.", "Our own script averages the atoms' charges, and gives any maximum of the density on a bond between two like atoms of a non-metal or metalloid to those atoms.", "Electrons between the atoms, as in an electride, count as an atom's unless the density has a maximum there.", "The values leave out spin–orbit coupling."], "structure": {"cell": {"a": 4.305, "b": 10.709, "c": 8.279}, "sites": [["Ca", "4c", 0, 0.057, 0.25], ["Mg", "8f", 0, 0.3457, 0.0561], ["Au", "4c", 0, 0.7691, 0.25]], "relaxed_in": "r²SCAN", "starting_structure": "a calculated one from the Materials Cloud three-dimensional crystals database, as copied in the data set Massive Atomic Diversity"}, "values": {"mean_charges_e": {"Ca": 1.34, "Mg": 0.97, "Au": -3.28}, "mean_basin_volumes_Å3": {"Ca": 16.0, "Mg": 14.6, "Au": 50.1}}, "ground_state": {"method": "r²SCAN", "program": "our DFT code", "energy_above_hull_meV_per_atom": 0, "magnetic_order": "none"}, "run_times": {"this_property": ["Our DFT code, r²SCAN single point with Bader charges (8 atoms, 480 k-points): 19 s on 4 vCPUs (AMD EPYC)."]}}